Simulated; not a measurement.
{"formula": "K2PuTiTe4", "space_group": "P2/m", "property": "magnetic ground state among collinear orders", "method": {"name": "r²SCAN+rVV10", "program": "dft", "known_error": "On compounds of Ce, Yb and the actinides in our tests, it told rightly whether a magnet has a net moment or is an antiferromagnet in 29 of 41, and gave moments to 30 of 43 that have no magnetic order."}, "notes": ["The moments are spins alone, and a site's is that within a sphere whose radius is about 0.4 of its atom's shortest bond.", "A label such as Te1 counts that element's sites, in the structure's order.", "The values with spin–orbit coupling rest on a further run, with no atom moved and the spins started along c. All the others leave it out. A small change in an actinide's spin doesn't show that the coupling matters little.", "A partly filled 5f shell has several states in r²SCAN, and a calculation can end in one that is up to 0.1 eV per atom above the lowest, with another gap and another ranking of the magnetic orders.", "The moments on plutonium are the spins alone, without the orbital moment, which opposes the spin and is usually as large or larger. The real moments on plutonium, and their order, may be quite different, or they may vanish. With five 5f electrons plutonium's real moment is about 1 μB at most, and with six it is zero, so a larger spin here doesn't mean a larger real moment."], "caution": "Some of these results are doubtful; see the notes after them.", "values": {"magnetic_order": "ferromagnetic", "kind_of_order_is_decided_in_this_method": false, "net_moment_μB_per_formula_unit": 6.0, "magnetisation_T": 0.26, "site_moments_μB": {"Pu": 4.94, "Ti": 1.01, "Te1": -0.08, "Te2": -0.06}, "with_spin_orbit": {"sizes_of_spin_moments_μB": {"Pu": 4.76, "Ti": 1.03}, "net_spin_moment_μB_per_formula_unit": 5.87}, "without_it_on_the_same_k_points": {"sizes_of_spin_moments_μB": {"Pu": 4.95, "Ti": 1.01}, "net_spin_moment_μB_per_formula_unit": 6.0}, "list_of_orders": [{"order": "spins opposed in 1/4 of the Pu–Ti pairs at 4.39 Å and none of the Pu–Pu pairs at 8.39 Å", "energy_meV_per_magnetic_atom": -2.3}, {"order": "spins opposed in none of the Pu–Ti pairs at 4.39 Å and all of the Pu–Pu pairs at 8.39 Å", "energy_meV_per_magnetic_atom": -0.1}, {"order": "parallel spins", "energy_meV_per_magnetic_atom": 0}, {"order": "spins opposed in all of the Pu–Ti pairs at 4.39 Å and all of the Pu–Pu pairs at 8.39 Å", "energy_meV_per_magnetic_atom": 13.0}, {"order": "Pu opposed to Ti (spins opposed in all of the Pu–Ti pairs at 4.39 Å and none of the Pu–Pu pairs at 8.39 Å)", "energy_meV_per_magnetic_atom": 13.2}]}, "structure": {"cell": {"a": 7.597, "b": 4.413, "c": 8.394, "beta": 107.45}, "sites": [["K", "1a", 0, 0, 0], ["K", "1e", 0.5, 0.5, 0], ["Pu", "1f", 0, 0.5, 0.5], ["Ti", "1g", 0.5, 0, 0.5], ["Te", "2m", 0.2592, 0, 0.7074], ["Te", "2n", 0.2873, 0.5, 0.3034]], "relaxed_in": "r²SCAN+rVV10", "starting_structure": "a calculated one from the Alexandria database"}, "ground_state": {"method": "r²SCAN+rVV10", "program": "dft", "energy_above_hull_meV_per_atom": 29}, "notes_on_the_results": {"notes": ["By their coarse meshes of k-points, the list's energies can be several meV off.", "The magnetic order is undecided, since an order that lay near or below parallel spins in rougher runs has no final run on this structure. The values are for the lowest that has one.", "This is the lowest state found from 12 collinear starts. The list's distances and energies, per Pu or Ti atom, are from rougher runs with fewer k-points, on the structure to which parallel spins first relaxed. With the two compared states relaxed and with the full k-points, the best other state lies 9.1 meV per Pu or Ti atom higher. The gap depends on the magnetic order: on the k-points of the final runs in r²SCAN+rVV10, an order with opposed spins at +9.1 meV per Pu or Ti atom has a gap about 0.3 eV wider than the given order's. The list leaves out further states, from +8.4 up.", "Parallel spins gain 9.9 meV per Pu or Ti atom in another structure, to which an opposed order led. Much of that gain may come from another filling of the f orbitals, and not from the atoms' moves.", "Another order, which lay 0.1 meV per Pu or Ti atom below parallel spins in the rougher runs, has no final run on this state's structure. So their lead may be smaller.", "Calculated moments can open a gap as narrow as this crystal's in one that is really a metal, as r²SCAN's do in TaSe₂, though a real gap may also be wider."]}}